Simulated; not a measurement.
{"material": "amorphous B₀.₉Sc₀.₁O₁.₅ on GaN", "family": "amorphous insulators on GaN and silicon carbide", "design": {"channel": "GaN", "host": "B", "guest": "Sc", "share": 0.1, "nitrogen": 0}, "what": "one cell of amorphous B₀.₉Sc₀.₁O₁.₅", "formula": "Sc5B45O75", "method": "Quenched from the melt with the learned potential PET-MAD, which also gave the vibrations, and relaxed with its cell in r²SCAN (our DFT code). The gap with vibrations is from one snapshot, so its difference from the gap at rest is noisy. A gap is at Γ. It passes over one filled level for every 20 anions, and up to as many empty ones that are spread over fewer than ten atoms. The optical permittivity is from r²SCAN in VASP.", "check_against_measurements": {"summary": "Barriers for holes were compared with 18 photoemission values from three groups, mostly of simple oxides on GaN. A change of insulator within one group's values was 0.63 eV off, against 1.03 eV for predicting no change, but among the metal oxides alone it was hardly better than predicting no change. Barriers for electrons failed the same check (1.6 eV off, no better than no change), and oxynitrides, the interface's own dipole and the other properties are unchecked.", "properties": {"barrier for holes": {"bar": "missed, with an error in a change of 0.63 eV, where 0.5 was allowed and predicting no change gives 1.03", "least_change_taken_as_resolved": "0.65 eV"}}, "failed": {"barrier for electrons": "an error in a change of 1.63 eV, against a bar of 0.50 and 1.60 for predicting no change"}}, "known_limit": "Against 12 measured cases on GaN and SiC, ten of this method's conduction edges were within about 0.8 eV, as often high as low. MgO's was about 3 eV too low, and that of an oxide of Al and Ti 1.5 eV too high. So a change in the barrier for electrons between insulators was no better than predicting none.", "caveats": ["By our own rule, a cell is partly crystallised if its cations' strongest Bragg peak is over half a perfect crystal's. Glassy ones have 0.15 to 0.4 of it, and some lie between.", "The hybrid's gaps of these glasses can miss those of real films by about 2 eV either way. Silica's is 9.9 eV against a measured 8.9 (Afanas'ev and Stesmans, 2000), and MgO's barriers on GaN are 2.3 eV for holes and 0.1 for electrons, against a measured 1.2 and 2.8 (Supardan and colleagues, 2019)."], "quench_ps": 14.4, "partly_crystallised": false, "density_g_cm3": 1.766, "optical_permittivity_zz": 2.109, "gap_ev": {"r2scan": 5.775, "hse06": 7.113, "dielectric_dependent_pbe0": 9.79, "dielectric_dependent_pbe0_with_vibrations": 9.575}, "cations": {"B": {"anions_around": 2.956, "median_bond_angstrom": 1.366}, "Sc": {"anions_around": 5.6, "median_bond_angstrom": 2.078}}, "largest_force_left_ev_angstrom": 0.17, "structure_from_learned_potential": {"lattice_angstrom": [[12.035, 0.0, 0.0], [0.0, 12.035, 0.0], [0.0, 0.0, 12.035]], "sites_fractional": [["O", 0.3229, 0.3279, 0.0789], ["O", 0.136, 0.5408, 0.0213], ["Sc", 0.5766, 0.2771, 0.617], ["O", 0.7783, 0.3848, 0.8455], ["B", 0.3082, 0.2953, 0.1877], ["O", 0.5448, 0.1795, 0.3473], ["O", 0.25, 0.9332, 0.6461], ["B", 0.6975, 0.9521, 0.5443], ["B", 0.8753, 0.6475, 0.2983], ["O", 0.0741, 0.5376, 0.4549], ["O", 0.2948, 0.9462, 0.4508], ["O", 0.0875, 0.6193, 0.6327], ["B", 0.8782, 0.882, 0.5255], ["B", 0.1529, 0.3751, 0.3036], ["O", 0.1879, 0.6946, 0.1351], ["B", 0.1759, 0.8919, 0.7248], ["O", 0.9721, 0.3563, 0.6162], ["Sc", 0.8308, 0.3197, 0.5188], ["O", 0.717, 0.5233, 0.9742], ["B", 0.232, 0.9079, 0.5359], ["O", 0.7955, 0.7044, 0.9757], ["O", 0.8329, 0.8863, 0.9168], ["O", 0.7161, 0.26, 0.2883], ["B", 0.2298, 0.791, 0.9007], ["O", 0.768, 0.8629, 0.547], ["O", 0.8465, 0.0463, 0.8052], ["B", 0.3648, 0.7191, 0.6657], ["O", 0.246, 0.5338, 0.5492], ["O", 0.692, 0.6356, 0.6479], ["O", 0.6914, 0.8326, 0.2725], ["O", 0.9102, 0.5831, 0.5531], ["B", 0.6109, 0.8582, 0.8321], ["B", 0.7978, 0.4471, 0.9405], ["O", 0.6335, 0.4869, 0.2176], ["O", 0.0311, 0.1131, 0.8356], ["O", 0.2178, 0.4232, 0.3871], ["B", 0.9237, 0.1066, 0.8685], ["B", 0.4204, 0.8034, 0.8534], ["O", 0.7456, 0.306, 0.6673], ["O", 0.4556, 0.511, 0.4187], ["B", 0.4054, 0.3948, 0.0405], ["O", 0.417, 0.7857, 0.7419], ["B", 0.1563, 0.6468, 0.028], ["Sc", 0.0491, 0.4102, 0.9641], ["O", 0.0407, 0.4332, 0.7972], ["O", 0.8846, 0.177, 0.4749], ["B", 0.7067, 0.2598, 0.175], ["O", 0.6717, 0.6542, 0.117], ["B", 0.5276, 0.0371, 0.5929], ["O", 0.2083, 0.8777, 0.8313], ["B", 0.3887, 0.3822, 0.8307], ["O", 0.7396, 0.4938, 0.5178], ["B", 0.2004, 0.6066, 0.6263], ["B", 0.7853, 0.9638, 0.851], ["O", 0.5141, 0.8577, 0.8907], ["O", 0.3245, 0.2931, 0.8106], ["O", 0.4752, 0.4484, 0.1136], ["O", 0.7826, 0.8603, 0.1022], ["O", 0.9583, 0.5731, 0.2713], ["O", 0.2037, 0.3066, 0.2299], ["O", 0.4284, 0.4418, 0.7403], ["B", 0.7309, 0.6239, 0.0232], ["B", 0.0197, 0.5817, 0.5483], ["O", 0.5457, 0.6023, 0.7773], ["O", 0.3978, 0.2574, 0.2454], ["O", 0.5197, 0.8197, 0.3746], ["B", 0.8367, 0.5463, 0.4652], ["B", 0.7763, 0.8047, 0.2019], ["O", 0.8626, 0.7359, 0.2276], ["O", 0.955, 0.8018, 0.5451], ["O", 0.1496, 0.7268, 0.9475], ["B", 0.7128, 0.327, 0.7745], ["Sc", 0.4366, 0.6812, 0.4101], ["O", 0.265, 0.6689, 0.6953], ["B", 0.0573, 0.8332, 0.5814], ["B", 0.9703, 0.4751, 0.3302], ["B", 0.677, 0.5349, 0.5999], ["O", 0.5556, 0.1168, 0.6695], ["O", 0.809, 0.6322, 0.3878], ["O", 0.8926, 0.437, 0.9957], ["O", 0.9166, 0.9832, 0.4896], ["Sc", 0.5761, 0.1278, 0.8455], ["O", 0.0433, 0.3957, 0.2916], ["O", 0.8885, 0.1574, 0.9631], ["B", 0.0035, 0.3934, 0.7083], ["B", 0.5761, 0.4142, 0.1511], ["O", 0.5802, 0.6637, 0.2867], ["B", 0.3234, 0.185, 0.8551], ["B", 0.847, 0.0747, 0.4893], ["O", 0.4087, 0.707, 0.5648], ["O", 0.5881, 0.4692, 0.6379], ["O", 0.4378, 0.0583, 0.5291], ["B", 0.1192, 0.1726, 0.8843], ["O", 0.6186, 0.3133, 0.1242], ["O", 0.2232, 0.1318, 0.8583], ["O", 0.5907, 0.9426, 0.5805], ["O", 0.3401, 0.7723, 0.9271], ["O", 0.663, 0.276, 0.4725], ["O", 0.4189, 0.4215, 0.9321], ["O", 0.1044, 0.261, 0.9498], ["O", 0.6061, 0.2895, 0.7956], ["B", 0.4433, 0.42, 0.4686], ["B", 0.5187, 0.5059, 0.724], ["B", 0.5997, 0.7796, 0.3102], ["O", 0.3688, 0.0921, 0.3479], ["B", 0.4367, 0.1774, 0.3162], ["O", 0.6564, 0.7693, 0.7809], ["O", 0.6892, 0.1385, 0.9604], ["O", 0.0722, 0.8602, 0.6907], ["O", 0.1446, 0.8395, 0.5077], ["O", 0.7871, 0.2099, 0.1164], ["O", 0.2956, 0.679, 0.3122], ["O", 0.7344, 0.054, 0.5088], ["B", 0.1803, 0.4972, 0.4635], ["B", 0.784, 0.1678, 0.0099], ["O", 0.4408, 0.3282, 0.5191], ["O", 0.6697, 0.9578, 0.8285], ["B", 0.6278, 0.5987, 0.2059], ["B", 0.8036, 0.8158, 0.0009], ["B", 0.6389, 0.2401, 0.3686], ["B", 0.6299, 0.6699, 0.7364], ["B", 0.2421, 0.6846, 0.2241], ["B", 0.3715, 0.0296, 0.4425], ["O", 0.8874, 0.4471, 0.4057], ["O", 0.4199, 0.1357, 0.8827]]}, "structure_after_r2scan": {"lattice_angstrom": [[12.138, -0.321, 0.57], [-0.321, 12.216, 0.088], [0.57, 0.088, 12.158]], "sites_fractional": [["O", 0.347, 0.3088, 0.105], ["O", 0.1584, 0.5371, 0.9754], ["Sc", 0.5757, 0.2931, 0.6303], ["O", 0.7915, 0.3633, 0.8398], ["B", 0.3248, 0.273, 0.2135], ["O", 0.5181, 0.1843, 0.4085], ["O", 0.1939, 0.8906, 0.6916], ["B", 0.6542, 0.9805, 0.5138], ["B", 0.9075, 0.632, 0.2664], ["O", 0.0991, 0.5521, 0.4398], ["O", 0.2261, 0.9739, 0.5086], ["O", 0.0969, 0.6355, 0.614], ["B", 0.8216, 0.9134, 0.5597], ["B", 0.1688, 0.365, 0.3138], ["O", 0.2491, 0.581, 0.134], ["B", 0.1167, 0.8404, 0.7697], ["O", 0.9724, 0.3689, 0.5972], ["Sc", 0.8305, 0.3297, 0.5103], ["O", 0.7231, 0.5085, 0.9523], ["B", 0.1617, 0.917, 0.5886], ["O", 0.7909, 0.6943, 0.932], ["O", 0.794, 0.8808, 0.8866], ["O", 0.6818, 0.2408, 0.2909], ["B", 0.2416, 0.7852, 0.9094], ["O", 0.711, 0.894, 0.5479], ["O", 0.8691, 0.0489, 0.8038], ["B", 0.3516, 0.7349, 0.6334], ["O", 0.2437, 0.5228, 0.5523], ["O", 0.6882, 0.6578, 0.6297], ["O", 0.7461, 0.8132, 0.2452], ["O", 0.931, 0.6129, 0.5252], ["B", 0.6112, 0.894, 0.7728], ["B", 0.8065, 0.4373, 0.9229], ["O", 0.6556, 0.4794, 0.211], ["O", 0.0384, 0.1063, 0.8675], ["O", 0.2304, 0.4219, 0.3884], ["B", 0.9266, 0.0961, 0.8863], ["B", 0.4131, 0.8555, 0.7899], ["O", 0.7468, 0.3078, 0.6618], ["O", 0.4766, 0.5382, 0.452], ["B", 0.4241, 0.3859, 0.064], ["O", 0.4173, 0.7991, 0.6955], ["B", 0.2125, 0.6115, 0.0268], ["Sc", 0.0557, 0.4157, 0.9356], ["O", 0.0645, 0.4172, 0.7671], ["O", 0.8712, 0.1902, 0.455], ["B", 0.681, 0.2332, 0.1793], ["O", 0.6857, 0.6401, 0.0947], ["B", 0.4866, 0.0621, 0.5968], ["O", 0.1441, 0.7968, 0.8667], ["B", 0.4039, 0.3805, 0.8607], ["O", 0.7597, 0.5117, 0.5174], ["B", 0.2038, 0.6063, 0.6185], ["B", 0.7873, 0.9703, 0.8235], ["O", 0.5058, 0.9279, 0.8004], ["O", 0.331, 0.296, 0.8501], ["O", 0.4909, 0.4418, 0.1326], ["O", 0.8292, 0.8338, 0.0645], ["O", 0.9898, 0.5581, 0.2486], ["O", 0.2192, 0.2828, 0.2592], ["O", 0.4512, 0.4339, 0.7647], ["B", 0.7362, 0.6111, 0.9933], ["B", 0.0386, 0.6016, 0.5272], ["O", 0.5435, 0.6145, 0.7736], ["O", 0.4084, 0.2334, 0.2668], ["O", 0.5795, 0.8146, 0.3685], ["B", 0.8596, 0.5597, 0.4505], ["B", 0.8231, 0.7805, 0.1647], ["O", 0.8988, 0.7047, 0.1812], ["O", 0.8696, 0.8453, 0.6286], ["O", 0.249, 0.7155, 0.9973], ["B", 0.7194, 0.3172, 0.773], ["Sc", 0.4639, 0.696, 0.3972], ["O", 0.2712, 0.6621, 0.685], ["B", 0.9783, 0.8524, 0.647], ["B", 0.9928, 0.4701, 0.3195], ["B", 0.6899, 0.5519, 0.5965], ["O", 0.5354, 0.1333, 0.6665], ["O", 0.8388, 0.6306, 0.3609], ["O", 0.9003, 0.4427, 0.9716], ["O", 0.8784, 0.0053, 0.515], ["Sc", 0.5658, 0.1167, 0.8427], ["O", 0.0644, 0.3889, 0.296], ["O", 0.8707, 0.1282, 0.9815], ["B", 0.015, 0.3903, 0.6846], ["B", 0.5917, 0.4076, 0.1554], ["O", 0.6161, 0.6558, 0.2778], ["B", 0.3243, 0.1875, 0.8906], ["B", 0.8229, 0.0905, 0.474], ["O", 0.3696, 0.7399, 0.523], ["O", 0.6093, 0.4777, 0.6512], ["O", 0.3758, 0.0653, 0.5879], ["B", 0.1182, 0.173, 0.9132], ["O", 0.6252, 0.3079, 0.1229], ["O", 0.2228, 0.1332, 0.9033], ["O", 0.5433, 0.9816, 0.5435], ["O", 0.3359, 0.847, 0.8756], ["O", 0.6615, 0.2938, 0.4761], ["O", 0.4363, 0.421, 0.9568], ["O", 0.0949, 0.2686, 0.9597], ["O", 0.612, 0.2795, 0.8034], ["B", 0.4551, 0.4463, 0.4991], ["B", 0.5325, 0.5108, 0.7359], ["B", 0.6517, 0.7673, 0.2971], ["O", 0.3401, 0.0978, 0.3999], ["B", 0.422, 0.1722, 0.3599], ["O", 0.6358, 0.7896, 0.7604], ["O", 0.6768, 0.1077, 0.9509], ["O", 0.0076, 0.8301, 0.7507], ["O", 0.0579, 0.8833, 0.5636], ["O", 0.7388, 0.1567, 0.1254], ["O", 0.3577, 0.6753, 0.2738], ["O", 0.7099, 0.0706, 0.4632], ["B", 0.1911, 0.4979, 0.4602], ["B", 0.7583, 0.1308, 0.0151], ["O", 0.4449, 0.355, 0.5481], ["O", 0.6898, 0.9797, 0.7709], ["B", 0.6522, 0.5892, 0.1935], ["B", 0.807, 0.8024, 0.9625], ["B", 0.6218, 0.2387, 0.39], ["B", 0.6221, 0.6887, 0.7206], ["B", 0.3046, 0.6316, 0.2025], ["B", 0.317, 0.0442, 0.4999], ["O", 0.9073, 0.4555, 0.403], ["O", 0.4182, 0.1384, 0.9062]]}, "run_times": ["r²SCAN and HSE06 on the channel's crystal in our DFT code (4 atoms): 11 s on 16 vCPUs (Intel Xeon).", "melt, quench and vibrations of the glass with PET-MAD, 6 runs (125 atoms): 2,809 to 3,180 s each on 4 vCPUs (AMD EPYC).", "r²SCAN relaxation of the glass in our DFT code, 6 runs (125 atoms): 286 to 665 s each on 16 vCPUs (AMD EPYC, Intel Xeon).", "levels of the glass in our DFT code, once with HSE06 and twice with dielectric-dependent PBE0, 6 runs (125 atoms): 244 to 574 s each on 16 vCPUs (AMD EPYC, Intel Xeon).", "melt and quench of the insulator on the channel with PET-MAD, 10 runs (312 atoms): 1,058 to 1,781 s each on 16 vCPUs (AMD EPYC).", "r²SCAN relaxation of the stack in our DFT code, 10 runs (402 atoms): 544 to 1,345 s each on 16 vCPUs (Intel Xeon)."]}